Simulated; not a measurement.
{"formula": "MnRuPdAl", "space_group": "F-43m", "property": "magnetocrystalline anisotropy and orbital moments", "method": {"name": "r²SCAN with spin–orbit coupling, in the projected form, by second variation, summed by tetrahedra", "program": "dft", "known_error": "On 20 ferromagnetic metals in our tests, given their measured structures and orders, it had the measured easy direction for 16 and the anisotropy constant within a factor of two for 10, but another order can reverse its sign. r²SCAN has no unique form for spins that can tilt. On 60 random magnets with small cells, in the DFT code but with smearing, older PAW data and coarser k-meshes, the spin–orbit part in its multicollinear form, which we trust less, differed from the projected form's by a median of 21%, and had the other sign for 6. In the projected form, second variation came within 10% of self-consistent runs for 56 of the 58 of those that had both."}, "notes": ["In the calculated order, spins are opposed in half of the Mn–Mn pairs at 4.28 Å and in all at 6.05 Å. The real crystal's pattern can be another.", "The anisotropy is for 0 K, and includes the dipolar energy. We haven't tested the orbital moments against measurements.", "The remaining notes are on the crystal's structure and ground state.", "r²SCAN can give a metal moments that are too large, or that the real one lacks, and can choose the wrong order."], "caution": "The crystal's structure or ground state is in some doubt; see the notes after the results.", "values": {"anisotropy_constant_MJ_per_m3": 1.06, "anisotropy_energy_meV_per_magnetic_atom": 0.37, "easy_axis": "[1 −1 1]", "direction_is_clear_of_the_k_point_error": true, "orbital_moments_μB": {"spins along [1 −1 1]": {"Mn": 0.019, "Ru": 0.031, "Pd": 0.006, "Al": -0.003}, "spins along [110]": {"Mn": 0.019, "Ru": 0.012, "Pd": 0.006, "Al": -0.001}}}, "structure": {"cell": {"a": 6.052}, "sites": [["Mn", "4a", 0, 0, 0], ["Ru", "4c", 0.25, 0.25, 0.25], ["Pd", "4d", 0.75, 0.75, 0.75], ["Al", "4b", 0.5, 0.5, 0.5]], "relaxed_in": "r²SCAN", "starting_structure": "a calculated one from the Alexandria database"}, "ground_state": {"method": "r²SCAN", "program": "dft", "energy_above_hull_meV_per_atom": 76, "magnetic_order": "antiferromagnetic"}, "notes_on_the_results": {"notes": ["Spin–orbit coupling is added to the collinear state by second variation. In r²SCAN the spin moments within atomic spheres are Mn ±3.83, Ru ±0.03, Pd ±0.11 μB.", "The easy axis is [1 −1 1]. Spins at right angles to it, along [110], cost 0.367 meV per magnetic atom more, so K = 1.06 MJ/m³, to within about 0.02 from the k-points and how they are summed. The order has less symmetry than the crystal, and this is for the domain whose spins are reversed by the shortest step along [101] and kept by that along [011].", "In meV per magnetic atom, the energy along [110] less that along [1 −1 1] is made of +0.44 from spin–orbit coupling in second variation with smearing, +0.01 from removing the smearing and −0.08 from the dipolar fields between the atoms (without a sample's shape). Half the change in each element's spin–orbit energy is Mn −0.04, Ru +0.48, Pd +0.00, Al +0.00. That splits what two elements cause together equally between them, and would add up to the first part if second order were exact.", "Orbital moments are means over a site's atoms, projected on orthogonalised (Löwdin) atomic orbitals, in second variation, and positive where parallel to the atom's spin.", "The dipolar part is summed over the spin density of the run without spin–orbit coupling. It leaves out each atom's field on itself, taking an atom to be all the points that lie nearest to it.", "In its projected form, r²SCAN sees the spin density only along the direction that is being tested, so a tilt of the spins away from that direction has no exchange field.", "The finest k-mesh has 3,136 points. The directions' energies are summed on it by tetrahedra, which have no smearing but converge more slowly with the k-mesh. The density, the spin and orbital moments and the elements' shares have a Gaussian smearing of 0.1 eV. The PAW data and the cutoff, of 528 eV, are the defaults of the DFT code.", "The remaining notes are on the crystal's structure and ground state.", "In its magnetic order, a distortion shifts atoms by up to 0.01 Å, which is averaged out in the structure that is given."]}, "run_times": {"this_property": ["r²SCAN single point (8 atoms, 392 k-points, spin-polarised): 14 s on 4 vCPUs (Intel Xeon).", "NumPy and SciPy, dipolar sum over the spin density: 2 s on 4 vCPUs (Intel Xeon).", "r²SCAN single point with force-theorem magnetic anisotropy, continued from the converged state, 2 runs (8 atoms, 392 k-points, spin-polarised): 54 s and 3.2 min (3,136-point k-mesh for the non-self-consistent bands) on 4 vCPUs (Intel Xeon).", "Together these used 17 vCPU-minutes."]}}